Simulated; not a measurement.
{"formula": "Rh2Zn2Ge", "space_group": "P4/mbm", "property": "plasma frequency and Fermi velocity", "method": {"name": "r²SCAN", "program": "The DFT code and BoltzTraP2 26.3.1", "known_error": "In our tests on 28 metals, its plasma frequencies missed the measured ones by 13% in the median and were mostly too high, most of all in the magnets Fe and FeSn, at 1.7 and 2.6 times the measured."}, "notes": ["BoltzTraP2 interpolated the bands from 150 irreducible k-points. The sums over the Fermi surface are at 300 K, without spin–orbit coupling. The plasma frequency is Drude's, unscreened. All electrons are taken to have one mean free path λ, which isn't calculated. Correlations that make electrons heavier are left out."], "structure": {"cell": {"a": 6.237, "c": 3.858}, "sites": [["Rh", "4g", 0.1551, 0.6551, 0], ["Zn", "4h", 0.3527, 0.8527, 0.5], ["Ge", "2a", 0, 0, 0]], "relaxed_in": "r²SCAN", "starting_structure": "a calculated one from the Alexandria database"}, "values": {"plasma_frequency_eV": 4.64, "rms_fermi_velocity_1e5_m_per_s": 5.47, "resistivity_times_mean_free_path_1e-16_ohm_m2": 13.5, "lowest_plasma_frequency_eV": 3.71, "highest_plasma_frequency_eV": 6.09, "resistivity_times_mean_free_path_along_best_axis_1e-16_ohm_m2": 8.3, "resistivity_times_mean_free_path_along_worst_axis_1e-16_ohm_m2": 19.7}, "ground_state": {"method": "r²SCAN", "program": "dft", "energy_above_hull_meV_per_atom": 104, "magnetic_order": "none"}, "notes_on_the_results": {"notes": ["The plasma frequency is 3.71 eV in the ab plane and 6.09 along c, with a root mean square of 4.64. On their own k-mesh, these sums have 0.41 states per eV and atom at the Fermi level.", "The resistivity times λ is 19.7 × 10⁻¹⁶ Ω m² in the ab plane and 8.30 along c, with a harmonic mean of 13.5."]}, "run_times": {"this_property": ["r²SCAN single point with band energies (10 atoms, 300 k-points, bands at 64 k-points): 28 s on 4 vCPUs (Intel Xeon).", "r²SCAN single point with band energies, 2 runs (10 atoms, 300 k-points): 5 s (bands at 150 k-points) and 8 s (bands at 320 k-points) on 16 vCPUs (AMD EPYC).", "BoltzTraP2, band interpolation and Boltzmann transport, 2 runs (10 atoms, 5 bands): 7 s (64 irreducible k-points) and 8 s (150 irreducible k-points) on 4 vCPUs (AMD EPYC).", "Together these used 6.3 vCPU-minutes."]}}